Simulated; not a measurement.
{"formula": "Ba3Bi2Se6", "space_group": "C2/m", "property": "point defect", "of": {"defect": "Se vacancy", "site": ["Se", "4i", 0.1896, 0, 0.2462]}, "method": {"name": "r²SCAN+rVV10 supercell at one k-point, searched from several starting structures in PBEsol, corrected for its size, and set against HSE06's band edges", "program": "VASP 6.6.1, with our DFT code for the band edges and the permittivity, and pydefect 0.10.1 for the correction", "known_error": "Seven anion vacancies' levels were 0.6 eV from measured ones on average; formation energies were 0.5 eV off for Schottky and Frenkel pairs, nearly all in halides, and a like calculation of neutral oxygen vacancies was 0.8 eV off."}, "notes": ["The remaining notes are on the crystal's structure and ground state.", "The ground state's band edges weren't searched for again with spin–orbit coupling, so its gap with that may be too wide. The ground state's two gaps alone don't show whether spin–orbit coupling has inverted the bands.", "Without spin–orbit coupling, the gap in r²SCAN+rVV10 of a compound of Pb, Bi or Po can be far wider than the real one, as it is in PbTe and Bi₂Te₃.", "With spin–orbit coupling a gap in r²SCAN+rVV10 is usually too narrow, unless the bands are inverted, so it needn't be nearer the real one than the gap without."], "caution": "Some of these results are doubtful; see the notes after them.", "values": {"host_band_gap_eV": 1.24, "stable_charges": [2, 1, 0], "further_charges_may_be_stable": true, "transition_levels": [{"charges": "+2/+1", "above_valence_band_eV": 1.23, "below_conduction_band_eV": 0.01, "kind": "shallow donor"}, {"charges": "+1/0", "above_valence_band_eV": 1.23, "below_conduction_band_eV": 0.0, "kind": "shallow donor"}], "formation_energy_with_fermi_level_at_valence_band_top_eV": {"+2": -1.66, "+1": -0.43, "0": 0.8}, "formation_energy_with_fermi_level_in_mid_gap_eV": -0.42, "growth_for_these_energies": {"favours_the_defect": "most", "chemical_potentials_from_elements_at_0_K_eV": {"Se": -0.83}, "in_equilibrium_with": ["the phases into which the crystal would decompose, in its place", "elemental Bi", "solid BaSe from the Materials Project", "solid BaBi₂Se₄ (structure by analogy)"]}, "opposite_growth": {"chemical_potentials_from_elements_at_0_K_eV": {"Se": -0.23}, "in_equilibrium_with": ["the phases into which the crystal would decompose, in its place", "solid BaSe from the Materials Project", "solid BaBi₂Se₄ (structure by analogy)", "solid BaBiSe₃ from Alexandria"], "adds_to_formation_energy_eV": 0.6}}, "structure": {"cell": {"a": 14.861, "b": 4.388, "c": 22.179, "beta": 92.66}, "sites": [["Ba", "4i", 0.0943, 0, 0.3674], ["Ba", "4i", 0.1573, 0, 0.7623], ["Ba", "4i", 0.3656, 0, 0.0455], ["Bi", "4i", 0.1001, 0, 0.1372], ["Bi", "4i", 0.3663, 0, 0.4498], ["Se", "2a", 0, 0, 0], ["Se", "2c", 0, 0, 0.5], ["Se", "4i", 0.1896, 0, 0.2462], ["Se", "4i", 0.256, 0, 0.5797], ["Se", "4i", 0.275, 0, 0.9042], ["Se", "4i", 0.4383, 0, 0.34], ["Se", "4i", 0.4789, 0, 0.1719]], "relaxed_in": "r²SCAN+rVV10", "starting_structure": "a calculated one from the Open Quantum Materials Database"}, "ground_state": {"method": "r²SCAN+rVV10", "program": "our DFT code", "energy_above_hull_meV_per_atom": 50, "magnetic_order": "none"}, "notes_on_the_results": {"notes": ["Charges from +2 to 0 were calculated, in a supercell of 66 atoms whose images lie 9.9 Å apart. There, at one mean-value k-point, away from Γ, VASP relaxed seven defect structures with PBEsol, and then, with r²SCAN+rVV10, the best at each charge that the defect held. A relaxation stops, often at its first step in the second functional, once it is predicted to gain under 4 meV more in the first or 8 meV in the second, and that gain is counted. One that runs out of steps may have up to 50 meV left. The size correction (after Kumagai and Oba) uses a static permittivity taken as 21 to over 200 by axis. In our DFT code's perturbation theory with r²SCAN a polar vibration is too near zero in frequency to fix the permittivity, and that vibration is taken as real and very soft. Of three sites it is on the one that is lowest at a charge of +2, by 0.93 and 1.82 eV in PBEsol. Its other charges were started only there, and on another site its levels may differ. Of the seven sites that Se has, only three were calculated.", "Aligned by the mean electrostatic potential, HSE06's valence-band top lies 0.25 eV below r²SCAN+rVV10's, and its conduction-band bottom 0.08 eV above r²SCAN+rVV10's, whose gap is 0.91 eV with the supercell's settings. These values leave out spin–orbit coupling, which narrows the ground state's gap by 0.31 eV. Unless it is said below, a deep level stays put while those edges move, so its depth changes by that edge's shift.", "The level (+2/+1) is shallow: no deeper state of its electron was found by a search that began in PBEsol, and a hydrogen-like model with a calculated band mass of 0.43 free-electron masses binds it by under 0.01 eV. The level (+1/0) is shallow: no deeper state of its electron was found by a search that began in PBEsol, and a hydrogen-like model with a calculated band mass of 0.43 free-electron masses binds it by under 0.01 eV.", "At a charge of +2, its nearest Bi (at first 2.70 Å away) moves about 0.35 Å outwards, and its 3 nearest Ba (at first 3.10 to 3.17 Å away) move about 0.1 Å outwards.", "These energies put the crystal 50 meV per atom above its competing phases of other formulas, so it is taken as level with them, which narrows the chemical potentials' range or fixes them.", "No run was made at a negative charge, since the search stops where PBEsol shows no level of the defect's own for more electrons, so such a state isn't ruled out.", "With the Fermi level less than 0.83 eV above the valence-band top its energy is below zero, so it would form until it had pushed the Fermi level back."]}, "run_times": {"this_property": ["Our DFT code, r²SCAN single point, 2 runs (22 atoms): 29 s (20 k-points) and 39 s (54 k-points) on 4 vCPUs (Intel Xeon).", "Our DFT code, r²SCAN single point with band energies (22 atoms, 40 k-points, bands at 55 k-points): 36 s on 16 vCPUs (AMD EPYC).", "Our DFT code, r²SCAN single point with band energies (22 atoms, 40 k-points, bands at 36 k-points): 58 s on 4 vCPUs (Intel Xeon 6975P-C).", "Our DFT code, HSE06 single point with band energies (22 atoms, 20 k-points, bands at 4 k-points): 8.6 min on 32 vCPUs (Intel Xeon).", "Our DFT code, r²SCAN single point with band energies (22 atoms, 40 k-points, bands at 4 k-points): 25 s on 16 vCPUs (Intel Xeon).", "Our DFT code, r²SCAN DFPT Γ-point phonons, permittivity and Born charges with their ground state (22 atoms, 40 k-points, further k-points of its own for the field's response): 9.7 min on 16 vCPUs (Intel Xeon).", "Our DFT code, r²SCAN DFPT Γ-point phonons with their ground state (22 atoms, 144 k-points): 19 min on 16 vCPUs (Intel Xeon).", "pydefect, finite-size charge corrections, 6 runs: 2 to 5 s each on 4 vCPUs, summing to 20 s.", "Its runs, timed or not, include those on the perfect crystal, and any on an element, but not those behind its hull of competing phases."]}}